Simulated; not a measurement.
{"formula": "ZnInPS", "space_group": "R3m", "property": "second-order optical susceptibility", "method": {"name": "r²SCAN perturbation theory to third order, for the electrons at low frequency with the ions held", "program": "The DFT code, with our own scripts for the figures over directions", "known_error": "In our tests on CdTe, ZnGeP₂, GaAs and ZnO, whose gaps in r²SCAN are under 1.5 eV, the largest entries were 1.2, 1.2, 1.35 and 3.2 times those measured with infrared light (ZnO's by Zu et al., arXiv:2304.14532), and a smaller entry was far rougher."}, "notes": ["The response has local fields but no excitons, and keeps r²SCAN's own gap, which is about 1.2 eV on its k-mesh, though a mesh can miss the band edges.", "d is half of χ⁽²⁾, in Voigt's notation with x along a and z along c. Symmetry, and Kleinman's at low frequency, gives the entries that aren't listed, and all change sign in the inverted crystal.", "A powder's d is Kurtz and Perry's root mean square over orientations, which ignores phase matching. The largest d is a size, without its sign.", "The remaining notes are on the crystal's structure and ground state.", "The gap in r²SCAN is typically 20 to 30% too narrow, by our tests."], "structure": {"cell": {"a": 4.033, "c": 19.538}, "sites": [["Zn", "3a", 0, 0, 0], ["In", "3a", 0, 0, 0.4977], ["P", "3a", 0, 0, 0.1196], ["S", "3a", 0, 0, 0.6279]], "relaxed_in": "r²SCAN", "starting_structure": "a calculated one from the Alexandria database"}, "values": {"powder_d_pm_per_V": 23.0, "largest_d_with_pump_and_harmonic_polarised_alike_pm_per_V": 46.3, "light_polarised_for_that_d": "along c", "d_pm_per_V": {"d33": 46.3, "d22": -18.7, "d31": -8.84}, "refractive_indices_for_light_polarised": {"across c": 2.721, "along c": 2.665}, "miller_ratio_pm_per_V": 0.092}, "ground_state": {"method": "r²SCAN", "program": "dft", "energy_above_hull_meV_per_atom": 67, "magnetic_order": "none"}, "notes_on_the_results": {"notes": ["Miller's ratio is the powder's d over the cube of the mean linear susceptibility. The run bounds its own numerical error at 0.01 pm/V in an entry of d."]}, "run_times": {"this_property": ["r²SCAN DFPT Raman tensors and χ⁽²⁾ with their ground state (4 atoms, 6×6×6 k-mesh, 12×12×12 k-mesh for the density and further k-points of its own for the field's response): 1.9 min on 16 vCPUs (AMD EPYC)."]}}